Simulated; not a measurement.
{"formula": "TiTaCu2Si4", "space_group": "P4mm", "property": "relaxed structure and formation energy", "method": {"name": "r²SCAN", "program": "dft", "known_error": "On alloys and other crystals with few anions or none in our tests, it missed measured formation enthalpies by 0.05 eV per atom and volumes by 1.5% on average. Its competing phases and elements may have used any of our builds. Put on one zero, their energies agreed within 0.13 meV per atom in nine of ten, but about one magnetic run in fifty ended in another state."}, "notes": ["A learned potential took the relaxation's first steps, and DFT finished it. No distortion of lower symmetry was looked for, except any that an order of spins or orbitals brings, so the crystal may be unstable against one.", "The values with spin–orbit coupling rest on a further run, with no atom moved. All the others leave it out.", "The hull is built from a list of measured and predicted phases of these elements, in the same method. Most of those were relaxed by a learned potential and then loosely by DFT, which in a few left the potential's cell as it was.", "In our tests the cohesive energies of 22 transition metals missed by 0.4 eV per atom on average, and a compound carries its elements' errors in proportion.", "The states at the Fermi level are averaged over about 0.1 eV.", "A label such as Si1 counts that element's sites, in the structure's order.", "Our list of phases has no other structure of this formula, so none was compared."], "values": {"formation_energy_eV_per_atom": -0.412, "energy_above_hull_meV_per_atom": 0, "cohesive_energy_eV_per_atom": 5.3, "band_gap_eV": 0.0, "states_at_fermi_level_per_eV_per_atom": 0.17, "unenhanced_sommerfeld_coefficient_mJ_per_K2_per_mol_of_atoms": 0.39, "density_g_per_cm3": 7.08, "volume_Å3_per_atom": 13.72, "magnetic_order": "none", "formation_energy_with_spin_orbit_eV_per_atom": -0.41, "band_gap_with_spin_orbit_eV": 0.0, "states_at_fermi_level_with_spin_orbit_per_eV_per_atom": 0.17, "dimensions_of_bonding": 3, "is_polar": true, "nearest_neighbours_Å": {"Cu–Si": 2.39, "Si–Si": 2.52, "Ti–Si": 2.61, "Ta–Si": 2.65}, "neighbours": {"Ti": "8 Si (4 at 2.61 and 4 at 2.64 Å) and 4 Cu at 2.90 Å [distorted cuboctahedron]", "Ta": "8 Si (4 at 2.65 and 4 at 2.68 Å) and 4 Cu at 3.00 Å [distorted cuboctahedron]", "Cu": "4 Si (2 at 2.39 and 2 at 2.40 Å), 4 Cu at 2.52 Å, 2 Ti at 2.90 Å and 2 Ta at 3.00 Å [cuboctahedron]", "Si1": "4 Cu at 2.39 Å and 4 Ta at 2.65 Å", "Si2": "4 Cu at 2.40 Å and 4 Ti at 2.61 Å", "Si3": "4 Si at 2.52 Å, 2 Ti at 2.64 Å and 2 Ta at 2.68 Å"}, "shortest_distances_of_other_pairs_Å": {"Ti–Ti": 3.56, "Ta–Ta": 3.56}, "lowest_mixture_of_other_formulas": [{"formula": "TiTa2Si6", "space_group": "C222", "share_of_atoms": 0.562, "formation_energy_eV_per_atom": -0.497, "structure_is_from": "Alexandria"}, {"formula": "Cu4Si", "space_group": "P2_13", "share_of_atoms": 0.234, "formation_energy_eV_per_atom": -0.081, "structure_is_from": "our own calculations"}, {"formula": "TiCuSi", "space_group": "Pnma", "share_of_atoms": 0.141, "formation_energy_eV_per_atom": -0.57, "structure_is_from": "the Materials Project"}, {"formula": "TiCuSi2", "space_group": "P4/nmm", "share_of_atoms": 0.062, "formation_energy_eV_per_atom": -0.435, "structure_is_by_analogy": true}], "energy_above_that_mixture_meV_per_atom": -6}, "structure": {"cell": {"a": 3.559, "c": 8.665}, "sites": [["Ti", "1a", 0, 0, 0], ["Ta", "1b", 0.5, 0.5, 0.4562], ["Cu", "2c", 0.5, 0, 0.7352], ["Si", "1a", 0, 0, 0.5513], ["Si", "1b", 0.5, 0.5, 0.9213], ["Si", "2c", 0.5, 0, 0.2257]], "relaxed_in": "r²SCAN", "before_relaxation": {"source": "a calculated one from the Open Quantum Materials Database", "space_group": "P4mm", "cell": {"a": 3.574, "c": 8.699}, "sites": [["Ti", "1a", 0, 0, 0], ["Ta", "1b", 0.5, 0.5, 0.4542], ["Cu", "2c", 0.5, 0, 0.7353], ["Si", "1a", 0, 0, 0.5485], ["Si", "1b", 0.5, 0.5, 0.9238], ["Si", "2c", 0.5, 0, 0.2242]]}}, "notes_on_the_results": {"notes": ["The formation energy is relative to ω-Ti (lower in r²SCAN than its usual form), bcc Ta, fcc Cu and diamond Si.", "No lower state came from starting with parallel or opposed spins."]}, "run_times": {"relaxation_and_ground_state": ["The learned potential PET-MAD, first guess at the structure, which DFT may not use (8 atoms): 12 s on 4 vCPUs (Intel Xeon).", "r²SCAN single point, 11 runs: from 7 s (8 atoms, 294 k-points, light settings) to 27 s (16 atoms, 144 k-points, spin-polarised, light settings) on 4 vCPUs (AMD EPYC), summing to 2.6 min.", "r²SCAN single point (16 atoms, 144 k-points, spin-polarised, light settings): 13 s on 16 vCPUs (AMD EPYC).", "r²SCAN relaxation (8 atoms, 384 k-points, 6 steps): 16 s on 4 vCPUs (AMD EPYC).", "r²SCAN single point with band energies (8 atoms, 384 k-points, bands at 205 k-points): 18 s on 4 vCPUs (AMD EPYC).", "r²SCAN single point with density of states (8 atoms, 216 k-points, 1,728-point k-mesh for the density of states): 14 s on 4 vCPUs (AMD EPYC).", "r²SCAN+SOC single point with density of states (8 atoms, 216 k-points, 1,728-point k-mesh for the density of states): 11 s on 16 vCPUs (AMD EPYC).", "Together these used 21 vCPU-minutes."]}}